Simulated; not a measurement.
{"formula": "RhSb3", "space_group": "Im-3", "property": "the elastic constants, and the bulk, shear and Young's moduli", "method": {"name": "small strains, starting from the crystal as relaxed in PBE+D3", "program": "our DFT code", "run_in": "PBE+D3", "as_run": ["Our DFT code strained the relaxed crystal, in PBE+D3."], "in_general": "The cell is strained slightly along each independent direction, its atoms are relaxed, and the elastic constants are read from the stresses, in the ground state's own method and magnetic order. The moduli are Hill's means for a dense polycrystal at 0 K. They say how a perfect crystal gives at first, and nothing of when it yields or breaks. Our DFT code, VASP or ABINIT gives the forces and stresses, and our own scripts fit the constants to them. Outside our DFT code they also relax the atoms, and they correct VASP's stress for its cutoff."}, "notes": ["Our DFT code strained the relaxed crystal, in PBE+D3."], "structure": {"cell": {"a": 9.266}, "sites": [["Rh", "8c", 0.25, 0.25, 0.25], ["Sb", "24g", 0, 0.1545, 0.3399]], "relaxed_in": "PBE+D3", "starting_structure": "a measured one from the Crystallography Open Database"}, "values": {"bulk_modulus_in_GPa": 98, "shear_modulus_in_GPa": 55, "Young's_modulus_in_GPa": 139}, "notes_on_the_results": {"notes": ["Elastic constants in GPa (atoms relaxed under strains of about 2%): C₁₁ = 189, C₁₂ = 52.2, C₄₄ = 47.4.", "A polycrystal, by Hill's mean: bulk modulus 97.9 GPa, shear modulus 55.0 GPa, Young's modulus 139 GPa, Poisson's ratio 0.26."]}, "run_times": {"this_calculation": ["Our DFT code, PBE+D3 relaxation in a fixed cell for the elastic constants, 2 runs (16 atoms, 9×9×9 k-mesh): 2.4 min (5 steps) and 2.9 min (6 steps) on 16 vCPUs (AMD EPYC)."]}}